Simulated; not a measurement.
{"formula": "Li3Sc3TcO8", "space_group": "R-3m", "property": "magnetic ground state among collinear orders", "method": {"name": "r²SCAN", "program": "dft", "known_error": "On insulators without a U in our tests, it told rightly whether a magnet has a net moment or is an antiferromagnet in 124 of 135, missed measured ordered moments by 0.4 μB on average, and gave an order to 9 of 22 that really have none. Its competing phases and elements may have used any of our builds. Put on one zero, their energies agreed within 0.13 meV per atom in nine of ten, but about one magnetic run in fifty ended in another state."}, "notes": ["The moments are spins alone, and a site's is that within a sphere whose radius is about 0.4 of its atom's shortest bond. That holds only a third to three quarters of a 4d or 5d ion's spin.", "A label such as O2 counts that element's sites, in the structure's order."], "caution": "Some of these results are doubtful; see the notes after them.", "structure": {"cell": {"a": 6.189, "c": 14.606}, "sites": [["Li", "9d", 0.5, 0, 0.5], ["Sc", "9e", 0.5, 0, 0], ["Tc", "3a", 0, 0, 0], ["O", "6c", 0, 0, 0.258], ["O", "18h", 0.1594, 0.8406, 0.0744]], "relaxed_in": "r²SCAN", "starting_structure": "a calculated one from the Alexandria database"}, "values": {"magnetic_order": "antiferromagnetic", "kind_of_order_is_decided_in_this_method": true, "net_moment_μB_per_formula_unit": 0.0, "site_moments_μB": {"Tc": [1.7, -1.7], "O2": [0.08, -0.08]}, "list_of_orders": [{"order": "the ground state's order (spins opposed in 2/3 of the Tc–Tc pairs at 6.04 Å)", "energy_meV_per_magnetic_atom": -10.1}, {"order": "spins opposed in 1/3 of the Tc–Tc pairs at 6.04 Å", "energy_meV_per_magnetic_atom": -8.8}, {"order": "spins opposed in all of the Tc–Tc pairs at 6.04 Å", "energy_meV_per_magnetic_atom": -3.8}, {"order": "parallel spins", "energy_meV_per_magnetic_atom": 0}]}, "ground_state": {"method": "r²SCAN", "program": "dft", "energy_above_hull_meV_per_atom": 76}, "notes_on_the_results": {"notes": ["By their coarse meshes of k-points, the list's energies can be several meV off.", "Spins are opposed in 2/3 of the Tc–Tc pairs at 6.04 Å and in 2/3 at 6.19 Å. The spins form alternating (012) layers, 4.3 Å apart. With its spins parallel, the net moment is 3.00 μB per formula unit, which counts the spin outside the spheres too.", "This is the lowest state found from five collinear starts. The list's distances and energies, per Tc, are from rougher runs with fewer k-points, on the structure relaxed from parallel spins. With the full k-points, and relaxed only where that promised a gain, this state lies 10.1 meV per Tc below parallel spins. Relaxing this order promised next to no gain, so its structure is the one to which the parallel start relaxed. The list leaves out the state without moments, which lies at +1580.", "Without a U, the gap in r²SCAN of a compound with moments on an open d shell can be several times too narrow."]}}